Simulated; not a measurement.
{"formula": "Cs5TaO4Cl2", "space_group": "Amm2", "property": "relaxed structure and formation energy", "method": {"name": "r²SCAN+rVV10", "program": "dft"}, "notes": ["The values with spin–orbit coupling rest on a further run, with no atom moved. All the others leave it out.", "The hull is built from a list of measured and predicted phases of these elements, in the same method. Most of those were relaxed by a learned potential and then loosely by DFT, which in a few left the potential's cell as it was.", "In our tests the cohesive energies of 22 transition metals missed by 0.4 eV per atom on average, and a compound carries its elements' errors in proportion.", "A label such as Cs1 counts that element's sites, in the structure's order.", "The formation energy is relative to bcc Cs, bcc Ta, O₂ molecules and Cl₂ molecules.", "Our list of phases has no other structure of this formula, so none was compared.", "In a wide-gap oxide of Ti, V, Nb, Ta, Mo or W, the gap in r²SCAN+rVV10 is typically 0 to 15% below the measured edge of absorption, by our tests."], "structure": {"cell": {"a": 9.183, "b": 10.878, "c": 7.029}, "sites": [["Cs", "2a", 0, 0, 0], ["Cs", "8f", 0.2939, 0.1781, 0.3676], ["Ta", "2b", 0.5, 0, 0.8746], ["O", "4c", 0.3363, 0, 0.0303], ["O", "4e", 0.5, 0.1393, 0.7195], ["Cl", "4d", 0, 0.1926, 0.6376]], "relaxed_in": "r²SCAN+rVV10", "before_relaxation": {"source": "a calculated one from the Alexandria database", "space_group": "Amm2", "cell": {"a": 9.296, "b": 11.25, "c": 7.329}, "sites": [["Cs", "2a", 0, 0, 0], ["Cs", "8f", 0.2931, 0.18, 0.4039], ["Ta", "2b", 0.5, 0, 0.9231], ["O", "4c", 0.3368, 0, 0.0757], ["O", "4e", 0.5, 0.137, 0.7748], ["Cl", "4d", 0, 0.2068, 0.6698]]}}, "values": {"formation_energy_eV_per_atom": -2.37, "energy_above_hull_meV_per_atom": 62, "cohesive_energy_eV_per_atom": 4.56, "band_gap_eV": 4.38, "gap_is_direct": true, "least_direct_gap_eV": 4.38, "density_g_per_cm3": 4.64, "volume_Å3_per_atom": 29.25, "magnetic_order": "none", "formation_energy_with_spin_orbit_eV_per_atom": -2.37, "band_gap_with_spin_orbit_eV": 4.38, "least_direct_gap_with_spin_orbit_eV": 4.38, "dimensions_of_bonding": 3, "is_polar": true, "nearest_neighbours_Å": {"Ta–O": 1.86, "Cs–O": 2.93, "Cs–Cl": 3.3}, "neighbours": {"Cs1": "2 O at 3.10 Å and 4 Cl (2 at 3.30 and 2 at 3.48 Å)", "Cs2": "4 O (3 at 2.93 to 3.14 and 1 at 3.70 Å) and 2 Cl at 3.30 and 3.45 Å", "Ta": "4 O (2 at 1.86 and 2 at 1.87 Å) [TaO₄ tetrahedron]", "O1": "1 Ta at 1.86 Å and 5 Cs (2 at 3.09, 1 at 3.10 and 2 at 3.70 Å)", "O2": "1 Ta at 1.87 Å and 4 Cs (2 at 2.93 and 2 at 3.14 Å)", "Cl": "6 Cs (3 at 3.30, 2 at 3.45 and 1 at 3.48 Å)"}, "shortest_distances_of_other_pairs_Å": {"Cs–Cs": 3.79, "Cs–Ta": 3.98}, "lowest_mixture_of_other_formulas": [{"formula": "Cs3TaO4", "space_group": "Pnma", "share_of_atoms": 0.667, "formation_energy_eV_per_atom": -2.478, "structure_is_from": "Alexandria"}, {"formula": "CsCl", "space_group": "Pm-3m", "share_of_atoms": 0.333, "formation_energy_eV_per_atom": -2.341, "structure_is_from": "the Materials Project"}], "energy_above_that_mixture_meV_per_atom": 62}, "notes_on_the_results": {"notes": ["DFT reaches this structure both by itself and after a learned potential has taken the relaxation's first steps. No distortion of lower symmetry was looked for, except any that an order of spins or orbitals brings, so the crystal may be unstable against one.", "No moments survive from a start with parallel spins.", "The band gap is direct, at Γ. The valence bands are as high at the zone-boundary point k = (0, 0.5, 0.5), to within 0.01 eV. Here k is in the reciprocal axes of the conventional cell."], "on_the_method": {"known_error": "On compounds with a large volume per atom in our tests, it missed measured formation enthalpies by 0.06 eV per atom and volumes by 1.7% on average. Its competing phases and elements may have used any of our builds. Put on one zero, their energies agreed within 0.13 meV per atom in nine of ten, but about one magnetic run in fifty ended in another state."}}, "run_times": {"relaxation_and_ground_state": ["The learned potential PET-MAD, first guess at the structure, which DFT may not use (12 atoms): 15 s on 4 vCPUs (AMD EPYC).", "r²SCAN+rVV10 single point, 4 runs (12 atoms): from 19 s (3×3×3 k-mesh) to 48 s (32 k-points, spin-polarised) on 4 vCPUs (Intel Xeon), summing to 2.6 min.", "r²SCAN+rVV10 relaxation (12 atoms, 32 k-points, 5 steps): 9 s on 16 vCPUs (Intel Xeon).", "r²SCAN+rVV10 relaxation (12 atoms, 3×3×3 k-mesh, 5 steps): 32 s on 4 vCPUs (Intel Xeon).", "r²SCAN+rVV10 single point with band energies (12 atoms, 32 k-points, bands at 53 k-points): 13 s on 16 vCPUs (AMD EPYC).", "r²SCAN+rVV10 single point with band energies (12 atoms, 32 k-points, bands at 26 k-points): 33 s on 4 vCPUs (Intel Xeon).", "r²SCAN+rVV10+SOC single point with band energies (12 atoms, 3×3×3 k-mesh, bands at 12 k-points): 25 s on 16 vCPUs (Intel Xeon).", "Together these used 28 vCPU-minutes."]}}